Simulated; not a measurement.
{"formula": "ScO(OH)", "space_group": "Pnma", "property": "effective masses", "method": {"name": "r²SCAN without spin–orbit coupling or phonons, as the bare bands' conductivity masses, averaged over each edge's carriers at 300 K", "program": "The DFT code and BoltzTraP2 26.3.1", "known_error": "In our tests against HSE06 with spin–orbit coupling, r²SCAN's mean masses were 8% off for the electrons of 12 semiconductors and 13% off for the holes of nine, which were mostly too light."}, "notes": ["A carrier's mass is the harmonic mean over directions.", "The distance to the next band is the least at one k-point, among the states within 0.1 eV of the edge.", "Coordinates of k are in the reciprocal axes of the conventional cell.", "The remaining notes are on the crystal's structure and ground state.", "The gap in r²SCAN is typically 20 to 30% too narrow, by our tests."], "values": {"electron_mass_mₑ": 2.5, "electron_masses_by_direction_mₑ": {"along b": 1.8, "along a": 2.9, "along c": 3.5}, "electron_density_of_states_mass_mₑ": 5.2, "effective_density_of_conduction_states_at_300_K_per_cm3": 3e+20, "conduction_bottom_at": "near k = (0, 0.48, 0)", "distance_to_the_next_conduction_band_eV": 0.0, "hole_mass_mₑ": 2.4, "hole_masses_by_direction_mₑ": {"along a": 1.9, "along b": 2.4, "along c": 3.0}, "hole_density_of_states_mass_mₑ": 2.8, "effective_density_of_valence_states_at_300_K_per_cm3": 1.2e+20, "valence_top_at": "Γ", "distance_to_the_next_valence_band_eV": 0.13}, "structure": {"cell": {"a": 10.304, "b": 3.213, "c": 4.781}, "sites": [["Sc", "4c", 0.1456, 0.25, 0.0681], ["O", "4c", 0.3046, 0.25, 0.8108], ["O", "4c", 0.4416, 0.25, 0.3084], ["H", "4c", 0.4111, 0.25, 0.1138]], "relaxed_in": "r²SCAN", "starting_structure": "a calculated one from the Materials Project"}, "ground_state": {"method": "r²SCAN", "program": "dft", "energy_above_hull_meV_per_atom": 0, "magnetic_order": "none"}, "run_times": {"this_property": ["r²SCAN single point with band energies, 3 runs (16 atoms, 64 k-points): from 7 s (bands at 28 k-points) to 15 s (bands at 70 k-points) on 4 vCPUs, summing to 29 s.", "r²SCAN single point with band energies, 4 runs (16 atoms, 64 k-points): from 6 s (bands at 280 k-points) to 8 s (bands at 252 k-points) on 16 vCPUs (AMD EPYC), summing to 28 s.", "BoltzTraP2, band interpolation and Boltzmann transport (16 atoms, 8 bands, 594 irreducible k-points): 42 s on 4 vCPUs (AMD EPYC).", "Together these used 12 vCPU-minutes."]}}